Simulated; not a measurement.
{"step": "AlH(CH3)2* → AlH(CH3)* + CH3*", "covered_by": "Ta*, 25 in the cell, or 17.9 a nm²", "face": "Al₃Ta(110)", "about": "Part of a network of reactions for the thermal atomic layer deposition of Al3Ta on itself. The slab was cut from the crystal at rev-vdW-DF2's lattice (a = 3.846, c = 8.550 Å), and is 8.1 Å thick, with its lowest 57% of atoms held and Al outermost. In rev-vdW-DF2 it had the lowest surface energy of 23 endings of 9 low-index faces that aren't polar, each in its smallest cell, at chemical potentials midway between those of the film's equilibria with its two neighbouring solids. In rev-vdW-DF2's tests of this slab with Cl, CO and an adatom, a finer k-mesh than the energies' moved an energy of adsorption by up to 0.01 eV (0.7%), a wider cell (where the site was the same) by 0.01 eV (0.6%), and more held layers by 0.04 eV (2.3%), where the percentages are of those energies' mean size.", "method": "Plane-wave PAW DFT in our DFT code. rev-vdW-DF2 made the structures and vibrations, from starts that learned potentials proposed, and r²SCAN+rVV10, optB88-vdW and RPBE are single points on those structures. optB88-vdW is close kin to rev-vdW-DF2, so their agreement shows little. RPBE has no dispersion, so it binds large fragments too weakly, to the slab and to each other. A star marks what is adsorbed. Energies are electronic, with no zero-point energy unless they say so. PET-MAD ran with D3 dispersion. The slab is Al66Ta18, with its lowest 48 atoms held, in a cell of 1.40 nm² by 27.5 Å, with a dipole correction. Its k-mesh is 2×2 shifted for structures and 3×3 for energies, which are extrapolated from a Gaussian smearing of 0.2 eV. Each energy had a search for lower electronic states. rev-vdW-DF2's also tested for a magnet, and the other methods have spin only where it found one. In a bond or a structure the slab's atoms are marked (s) and the layer's (l), and z is from the slab's highest atom under the layer alone. Atoms count as bonded within 1.22 times the sum of their covalent radii plus 0.1 Å, and hollows of different stacking aren't told apart. Wavenumbers are with the slab held still, so by the reduced mass the stretch of a bond to one of its atoms is too low, by up to about half where that atom is much the lighter. The layer is held still too, so the stretch of a heavy atom's bond to one of its light atoms can be several times too low. The layer serves as the surface. Its atoms stay near their places in the lowest arrangement found in which all touch the slab, and none of the slab's moves by over about 1.8 Å. Each energy is taken against that layer alone. Whatever the equation names is added to the whole layer. Whether such a layer would form, or last at a process's temperature, isn't tested here. Each reactant and product is at its lowest found, in a cell of its own with the whole layer.", "the_layer_alone_in_rev-vdW-DF2": {"copies_by_their_bonds": {"Ta to 1 Al": 11, "Ta to 4 Al and 1 Ta": 6, "Ta to 5 Al": 6, "Ta to 2 Al": 2}, "contacts_of_bonding_length_between_copies": {"Ta–Ta": 77}, "it_rebuilds_the_face": "It moves atoms of the slab by up to about 1.1 Å."}, "search": "The learned potential PET-MAD began 18 scans and 40 guesses with the bonds half made, and refined the lowest. DFT tried 3 of its lowest paths, and a lower one may exist. Moves between sites are taken to be faster than the step.", "known_errors": ["Against 15 barriers of small molecules on Ru, Rh, Ir and NiAl, derived from measurements (three are those of functionals that match molecular beams, one of them RPBE), the mean absolute error was 0.41 eV (46% of the mean size) in rev-vdW-DF2, 0.50 (55%) in r²SCAN+rVV10, 0.35 (39%) in optB88-vdW and 0.16 (18%) in RPBE. On average rev-vdW-DF2 put the 7 from the gas 0.56 eV (77%) too low, the 5 splittings on the surface 0.29 eV (31%) too low and the 3 recombinations 0.28 eV (22%) too high. In rev-vdW-DF2, 29 differences between them of over 0.2 eV (0.87 on average) were 58% off, and 86% had the right sign. So rev-vdW-DF2 missed our pass mark (0.2 eV and 25%, with differences under 50% off and 85% right in sign). RPBE met it. Trends between faces are barely tested. No measured case had a halogen, a precursor or a large ligand, or was on Mo or a silicide.", "In all 26 whole reactions that were checked against tabulated enthalpies (of metal halides, carbonyls and RuO₄), all four methods put the way from the gaseous precursor to the film too far uphill, by a mean 1.6 to 1.9 eV a molecule (47% to 57% of the mean size). Their spread doesn't show this error, and how it's shared among the steps is unknown.", "That check is of clean faces. Among spectators only two values were checked, water's binding among O on Ru and CO's barrier to burning among O on Rh (with 0.44 of a layer, against the measured 0.5), and the mean absolute error was 0.18 eV (20% of the mean size) in rev-vdW-DF2, 0.33 (37%) in r²SCAN+rVV10, 0.18 (21%) in optB88-vdW and 0.27 (30%) in RPBE. These are too few for a pass.", "A lower arrangement may exist. A fragment that is no step's reactant has seldom had such a start.", "Of 161 random states and tops on covered faces, a search twice as long from another seed found one lower by over 0.1 eV for 29 (18%), by 1.12 eV at most, and only a higher one for 25. It found one for 1 of the 2 that had none.", "In 14 random cases with no spin in the narrower cells, VASP's r²SCAN+rVV10 gave the saddles' heights over their two ends within 0.008 eV of this program's on average (1.0% of their mean size), and 0.04 eV at worst."], "outcome": "The top is a saddle that was converged on DFT's forces, with a negative curvature along its mode. DFT relaxations from its two sides gave the structures before and after it. Those could stop at 0.05 eV/Å, so either may be a shelf and no true minimum.", "top_above_the_reactants_eV": {"covered": {"rev-vdW-DF2": 0.32, "r²SCAN+rVV10": 0.31, "optB88-vdW": 0.28, "RPBE": 0.22, "range": "0.10 eV, 35% of their mean size (0.04 eV without RPBE)"}, "clean": {"r²SCAN+rVV10": 0.54, "optB88-vdW": 0.53, "RPBE": 0.49}}, "top_above_the_free_molecule_eV": {"covered": {"rev-vdW-DF2": -3.3, "r²SCAN+rVV10": -3.92, "optB88-vdW": -3.17, "RPBE": -2.35, "range": "1.57 eV, 49% of their mean size (0.75 eV without RPBE)", "signs": "agree"}, "clean": {"r²SCAN+rVV10": -1.41, "optB88-vdW": -1.12, "RPBE": -0.52}}, "top_above_the_products_eV": {"covered": {"rev-vdW-DF2": 0.92, "r²SCAN+rVV10": 0.98, "optB88-vdW": 0.89, "RPBE": 0.95, "range": "0.09 eV, 10% of their mean size (0.09 eV without RPBE)"}, "clean": {"r²SCAN+rVV10": 0.13, "optB88-vdW": 0.26, "RPBE": 0.34}}, "reaction_energy_eV": {"covered": {"rev-vdW-DF2": -0.6, "r²SCAN+rVV10": -0.67, "optB88-vdW": -0.6, "RPBE": -0.72, "range": "0.12 eV, 19% of their mean size (0.07 eV without RPBE)", "signs": "agree"}, "clean": {"rev-vdW-DF2": 0.29, "r²SCAN+rVV10": 0.41, "optB88-vdW": 0.27, "RPBE": 0.15}}, "rise_of_the_top_from_the_clean_face_eV": {"r²SCAN+rVV10": -2.51, "optB88-vdW": -2.04, "RPBE": -1.83, "signs": "agree"}, "rates": {"about": "By transition-state theory, at kT/h over the highest in free energy of the top and the two sides, with no tunnelling, diffusion or count of equivalent paths. Where two fragments meet, a constant is per site, and is to be multiplied by both coverages. The adsorbate's atoms vibrate harmonically on a rigid slab, with imaginary modes and those under 50 cm⁻¹ raised to that, which understates the entropy of what is loosely bound. They leave out the layer's own vibrations and the entropy of its arrangements.", "°C": [200, 300, 400], "forward": {"rev-vdW-DF2_zero_point_change_to_the_top_eV": -0.01, "rev-vdW-DF2_prefactor_over_the_top_at_300_°C_per_s": "1.0e+13", "log10_rate_constant_per_s": {"rev-vdW-DF2": [9.7, 10.3, 10.7], "r²SCAN+rVV10": [9.7, 10.3, 10.8], "optB88-vdW": [10.0, 10.6, 11.0], "RPBE": [10.7, 11.1, 11.4], "range": [1.0, 0.8, 0.7], "range_without_RPBE": [0.3, 0.3, 0.3]}}, "backward": {"rev-vdW-DF2_zero_point_change_to_the_top_eV": 0.01, "rev-vdW-DF2_prefactor_over_the_top_at_300_°C_per_s": "3.4e+12", "log10_rate_constant_per_s": {"rev-vdW-DF2": [2.7, 4.4, 5.6], "r²SCAN+rVV10": [2.0, 3.8, 5.1], "optB88-vdW": [3.0, 4.7, 5.8], "RPBE": [2.4, 4.2, 5.4], "range": [1.0, 0.9, 0.7], "range_without_RPBE": [1.0, 0.9, 0.7]}}, "from_the_gas": {"about": "Of an ideal gas that is trapped at every collision, and then either leaves or takes this step, on 15 sites a nm².", "collisions_per_site_and_s_at_10_Pa": [11000.0, 9600.0, 8900.0], "log10_chance_per_collision": {"rev-vdW-DF2": [0.0, 0.0, 0.0], "r²SCAN+rVV10": [0.0, 0.0, 0.0], "optB88-vdW": [0.0, 0.0, 0.0], "RPBE": [0.0, 0.0, 0.0], "range": [0.0, 0.0, 0.0], "range_without_RPBE": [0.0, 0.0, 0.0]}}}, "in_rev-vdW-DF2": {"apart": {"AlH(CH3)2*": "Al to 5 Ta; C to 2 Ta; C to 1 Ta; H to 1 Ta (×2)", "AlH(CH3)*": "Al to 5 Ta; C to 1 Ta; H to 1 Ta (×2)", "CH3*": "C to 2 Ta"}, "along_the_path": {"before": {"eV_against_the_top_on_the_structures_mesh": -0.04, "parting_Al1–C2_Å": 2.16, "bonded": "Al to 4 Ta; C to 1 Ta (×2); H to 1 Ta (×2)"}, "top": {"eV_against_the_top_on_the_structures_mesh": 0.0, "parting_Al1–C2_Å": 2.4, "bonded": "Al to 5 Ta; C to 1 Ta (×2); H to 1 Ta (×2)"}, "after": {"eV_against_the_top_on_the_structures_mesh": -0.93, "parting_Al1–C2_Å": 4.34, "bonded": "Al to 7 Ta; C to 2 Ta; H to 1 Ta (×2); C to 1 Ta; H to 2 Ta"}}, "at_the_top": {"bonds_to_the_slab_Å": {"Al1–Ta(l)": [2.67, 2.77, 2.8, 2.8, 3.41], "C2–Ta(l)": [2.31], "C6–Ta(l)": [2.62], "H8–Ta(l)": [2.22], "H10–Ta(l)": [1.98]}, "own_bonds_Å": {"Al1–C2": 2.4, "Al1–C6": 2.04, "Al1–H10": 1.78}, "bader_charge_e": -0.61, "bader_charges_e": {"Al1": 1.5, "C2": -0.63, "C6": -0.75}, "work_function_eV": {"the_layer_alone": 4.11, "with_it": 3.88}, "wavenumbers_cm-1": "131i 100 114 151 174 192 232 260 269 352 488 515 543 572 598 663 1111 1189 1199 1243 1321 1338 1377 1420 2706 2807 2883 2903 2929 2995", "structure_Å": "Al1 0.00 0.00 3.16; C2 -1.45 1.67 4.10; H3 -1.20 2.72 4.35; H4 -0.98 1.10 4.93; H5 -2.53 1.52 4.28; C6 -0.45 -1.57 4.39; H7 -1.33 -1.32 5.01; H8 -0.58 -2.65 4.11; H9 0.43 -1.64 5.06; H10 1.36 1.00 3.74; Ta(l) -0.98 2.13 1.88; Ta(l) 1.74 1.87 2.00; Ta(l) 0.45 -0.21 0.43; Ta(l) -2.21 -0.17 0.57; Ta(l) -0.94 -2.34 1.94"}}, "notes": ["Past the top further bonds part, to give Al(CH3)* + CH3* + H*, so the path doesn't end at the equation's products."], "doubts": ["Some of these results are doubtful; see the notes after them."], "notes_on_the_results": {"doubts": ["On PET-MAD 39 of 112 starts of AlH(CH3)2* broke up, so it may split as it lands. Its state is only the lowest that stayed whole.", "In rev-vdW-DF2 2 of 5 starts of AlH(CH3)* didn't stay as they were. The lowest of those became Al(CH3)* + H*, 0.10 eV below the given state, which may be short-lived."]}, "run_times": ["a search for a fragment's layers with the learned potential PET-MAD (114 atoms): 4,065 s on 16 vCPUs (AMD EPYC).", "anneals by molecular dynamics, and relaxations with a learned potential, and not DFT (109 atoms): 120 s on one shared H100.", "relaxations with a learned potential, and not DFT (109 atoms): 1 s on one shared H100.", "rev-vdW-DF2 relaxation of a slab in our DFT code, 2 runs (109 atoms): 180 to 478 s each on 16 vCPUs (AMD EPYC, Intel Xeon).", "rev-vdW-DF2 single point on a slab in our DFT code, with a search for lower electronic states, 3 runs (109 atoms): 120 to 789 s each on 16 vCPUs (AMD EPYC, Intel Xeon).", "a search for a fragment's poses with the learned potential PET-MAD (119 atoms): 1,391 s on 16 vCPUs (AMD EPYC).", "a search for a step's saddles with the learned potential PET-MAD (119 atoms): 1,203 s on 16 vCPUs (Intel Xeon).", "rev-vdW-DF2 search for a saddle and its ends in our DFT code, with the learned potential PET-MAD choosing the steps (119 atoms): 3,683 s on 16 vCPUs (AMD EPYC).", "r²SCAN+rVV10 single point on a slab in our DFT code, with a search for lower electronic states, 2 runs (109 to 119 atoms): 425 to 600 s each on 16 vCPUs (AMD EPYC, Intel Xeon).", "optB88-vdW single point on a slab in our DFT code, with a search for lower electronic states, 2 runs (109 to 119 atoms): 148 to 207 s each on 16 vCPUs (Intel Xeon).", "RPBE single point on a slab in our DFT code, with a search for lower electronic states, 2 runs (109 to 119 atoms): 157 to 208 s each on 16 vCPUs (Intel Xeon).", "a run of our DFT code that needed more memory (119 atoms): 1,282 s on 16 vCPUs (Intel Xeon).", "rev-vdW-DF2 single point on a slab in our DFT code, with a search for lower electronic states (119 atoms): 796 s on 32 vCPUs (Intel Xeon).", "rev-vdW-DF2 force constants of an adsorbate by finite differences in our DFT code, 2 runs (119 atoms): 582 to 1,191 s each on 16 vCPUs (AMD EPYC, Intel Xeon)."]}